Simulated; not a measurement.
{"film": "amorphous In–Ga–Zn oxide (In:Ga:Zn = 2:1:3)", "defect": "an oxygen vacancy", "method": "Plane-wave PAW DFT in VASP 6.6.1, with the potentials In_d, Ga_d_GW, Zn, O and H, at 450 eV, in a periodic amorphous cell of about 72 metal atoms, made self-consistent at the one k-point (¼, ¼, ¼). Each run begins with a rough one in PBEsol, which in a charged cell gives a BRMIX warning, as it starts from neutral atoms. Every run is a single point at a structure that r²SCAN relaxed in our DFT code, in a cell that a learned potential had quenched. A defect's structure is a minimum from a search about one site. It needn't be the lowest there, nor its charge the stable one. The cell has one defect for about 100 O, and a uniform background cancels any charge. Its O are matched to the perfect film's by the least movement, which also names any vacant site, and a distance from the defect is from the nearest of that site and its H. The O K edge is the absorption of X-rays by one O's 1s electron, in the dipole approximation, as the mean of three polarisations. The cell is made self-consistent, without spin, with a whole 1s electron or half of one taken from that O and from the cell, in the meta-GGA r²SCAN or LAK. With that density held, the empty levels are found at four special k-points. A line's energy is its level, plus the cost in total energy of the whole hole in the same functional, plus one constant for each method, which puts crystalline ZnO's highest peak at 537.6 eV, the median of seven published spectra, which span 1.1 eV. Lines are Gaussians, 1 eV wide at half height, and there are no vibrations or excitations of a second electron. Everything is for 528 to 548 eV. The edge is where the cross-section first reaches 0.25 Mb, the mean energy is weighted by it, and a peak is a maximum that stands out by 3% of the highest. An initial-state shift is the depth of r²SCAN's 1s level with no hole, less the mean in the perfect cell. For that, the levels of the half of the atoms that lie furthest from the defect are aligned with the perfect cell's. The O is the hydroxyl's, or at a vacancy the one within 4 Å whose level the vacancy changes most, up or down. It's compared with the O at the same site of the perfect film. A film's spectrum would be the mean over all its O. In, Ga and Zn count as bonded to O within 2.65, 2.35 and 2.5 Å, and to H within 2.45, 2.2 and 2.25, and H to O within 1.3.", "film's_making": "The film is modelled by 7 cubic, periodic and stoichiometric cells of 162 atoms, with no surface and no hydrogen of their own. A learned potential cooled each from a melt, at 10 K/ps from 1,900 to 700 K, at no pressure. 3 more of this film's cells were dropped for beginning to crystallise. r²SCAN relaxed the cells to zero pressure, though a cube keeps a shear stress of about 1 GPa, and aged them: it put a vacancy (neutral, and +2) or a proton at each O, or a hydride beside each metal atom, relaxed, undid that and relaxed again, and kept any form that was over 0.04 eV lower with no O–O or metal–metal bond. A wider search can still find lower ones. A sputtered or ALD film isn't made so, and its structure may differ.", "known_errors": "At three sites in r²SCAN with a whole hole, a 3×3×3 mesh in place of the four k-points changed the cross-section by 1% on average, and moved the edge and peaks by at most 0.1 eV, though a faint peak can come or go. No larger cell was tried, and no second code has repeated a spectrum.", "lab_check": "Six measured peaks of crystalline β-Ga₂O₃, In₂O₃ and Mg(OH)₂ were compared with our nearest ones. On the scale that we had fixed beforehand, from the highest peaks of ZnO and MgO, r²SCAN's with a whole hole were 1.0 eV off on average, or 30% of the peaks' spacing, which misses our bar of 15%. That matched different peaks of MgO, so after seeing the spectra we set the scale here on ZnO alone. On it the miss is 0.5 eV (15%) with a whole hole in either functional, which is no fresh test. Half a hole does as well on the oxides, but gives no separate first peak in the hydroxide. The heights weren't checked, and we found no measured spectrum of a film like these or of a defect.", "series": "O K edges: oxygen vacancies in amorphous In–Ga–Zn oxide (In:Ga:Zn = 2:1:3)", "cell": {"name": "cell 2, site 127", "atoms_with_no_defect": "In24 Ga12 Zn36 O90", "side_Å": 12.63, "film's_density_g/cm³": 6.06}, "charge": "0", "metals_about_the_vacant_site_in_the_perfect_film": "InGaZn2", "atoms_within_4_Å_of_the_defect_or_described_below,_by_their_numbers_in_this_cell,_xyz_in_Å": "the vacant site: 0.00 0.00 0.00; Ga 27: -0.34 0.56 -1.53; In 0: 1.85 -0.16 0.07; Zn 71: -0.19 0.91 1.76; O 134: 1.47 1.30 -1.54; O 148: -1.33 -1.80 1.19; O 87: -2.13 1.04 1.10; Zn 39: 0.31 -2.57 0.38; O 138: -2.31 -0.27 -1.37; Ga 26: -2.66 -0.72 0.46; O 129: 1.88 1.05 2.00; O 88: -1.43 2.08 -1.60; O 72: 1.71 -1.89 1.68; O 130: 2.01 -2.11 -1.07; O 124: -0.16 2.86 1.39; O 149: -0.91 -2.78 -1.34; Zn 69: -1.73 2.70 0.20; O 150: -0.39 -0.19 -3.32; O 135: -0.54 -0.16 3.45; Zn 37: -1.71 -1.65 -2.67; In 4: 1.81 -0.60 3.38; O 101: 3.92 -0.34 -0.06", "about_this_form": ["In r²SCAN this form's highest filled level lies over the conduction edge or within 0.3 eV of it, so in a larger cell the band may take its electrons."], "O": "atom 138", "is": "the most changed O within 4 Å", "neighbours_(and_how_many_O_each_metal_has)": "Ga at 1.92 Å (5 O), Zn at 1.98 Å (5 O), Zn at 1.98 Å (4 O), Ga at 2.14 Å (4 O)", "from_the_defect_Å": 2.7, "in_the_perfect_film": "Ga at 1.90 Å (5 O), Zn at 1.91 Å (5 O), Zn at 1.92 Å (4 O)", "moved_from_there_Å": 0.3, "initial-state_shift_in_r²SCAN_eV": 0.01, "of_which_the_change_from_the_perfect_film_eV": 0.56, "absorption_in_the_perfect_film": {"cross-section_in_Mb_at_every_0.5_eV_from_528_eV": {"r²SCAN, whole hole": "0.00 0.00 0.00 0.00 0.01 0.02 0.07 0.15 0.28 0.49 0.70 0.82 0.90 0.85 0.71 0.63 0.59 0.57 0.57 0.57 0.59 0.69 0.80 0.85 0.83 0.73 0.64 0.57 0.57 0.56 0.48 0.42 0.38 0.36 0.35 0.36 0.36 0.36 0.39 0.41 0.42", "r²SCAN, half a hole": "0.00 0.00 0.00 0.01 0.03 0.06 0.12 0.20 0.32 0.48 0.66 0.78 0.85 0.84 0.77 0.72 0.69 0.67 0.63 0.62 0.66 0.78 0.89 1.00 0.94 0.83 0.78 0.79 0.78 0.69 0.60 0.52 0.46 0.43 0.43 0.42 0.42 0.44 0.46 0.49 0.48", "LAK, whole hole": "0.00 0.00 0.00 0.00 0.01 0.03 0.08 0.17 0.31 0.52 0.71 0.82 0.88 0.81 0.68 0.60 0.56 0.54 0.54 0.54 0.56 0.66 0.77 0.82 0.81 0.70 0.61 0.56 0.55 0.54 0.46 0.40 0.37 0.35 0.34 0.35 0.35 0.36 0.38 0.40 0.41"}, "peaks_in_eV_(and_Mb)": {"r²SCAN, whole hole": "534.1 (0.90), 539.7 (0.85)", "r²SCAN, half a hole": "534.2 (0.85), 539.6 (1.00)", "LAK, whole hole": "534.0 (0.88), 539.7 (0.83)"}, "edge_eV": {"r²SCAN, whole hole": 531.9, "r²SCAN, half a hole": 531.72, "LAK, whole hole": 531.82}, "mean_energy_eV": {"r²SCAN, whole hole": 538.97, "r²SCAN, half a hole": 539.21, "LAK, whole hole": 538.93}}, "absorption_with_the_defect": {"cross-section_in_Mb_at_every_0.5_eV_from_528_eV": {"r²SCAN, whole hole": "0.00 0.00 0.00 0.00 0.01 0.04 0.09 0.15 0.27 0.55 0.91 0.97 0.78 0.71 0.69 0.63 0.58 0.54 0.51 0.51 0.52 0.55 0.65 0.74 0.80 0.80 0.70 0.65 0.74 0.83 0.71 0.51 0.43 0.40 0.36 0.33 0.32 0.33 0.37 0.43 0.47", "r²SCAN, half a hole": "0.00 0.00 0.00 0.01 0.05 0.10 0.14 0.21 0.38 0.69 0.92 0.91 0.81 0.75 0.74 0.73 0.67 0.63 0.58 0.57 0.60 0.66 0.72 0.81 0.90 0.86 0.75 0.79 0.99 1.03 0.81 0.64 0.57 0.48 0.43 0.40 0.39 0.42 0.48 0.54 0.54", "LAK, whole hole": "0.00 0.00 0.00 0.00 0.01 0.05 0.11 0.18 0.32 0.63 0.96 0.90 0.68 0.66 0.65 0.59 0.54 0.50 0.47 0.48 0.50 0.54 0.63 0.71 0.76 0.77 0.68 0.63 0.72 0.80 0.69 0.51 0.42 0.39 0.35 0.32 0.31 0.33 0.37 0.43 0.46"}, "peaks_in_eV_(and_Mb)": {"r²SCAN, whole hole": "533.3 (0.99), 540.2 (0.81), 542.5 (0.83)", "r²SCAN, half a hole": "533.2 (0.94), 540.1 (0.91), 542.3 (1.05)", "LAK, whole hole": "533.1 (0.98), 540.3 (0.78), 542.4 (0.81)"}, "edge_eV": {"r²SCAN, whole hole": 531.93, "r²SCAN, half a hole": 531.68, "LAK, whole hole": 531.81}, "mean_energy_eV": {"r²SCAN, whole hole": 539.09, "r²SCAN, half a hole": 539.24, "LAK, whole hole": 539.06}}, "change_from_the_perfect_film_eV": {"edge": {"r²SCAN, whole hole": 0.03, "r²SCAN, half a hole": -0.04, "LAK, whole hole": -0.01}, "mean energy": {"r²SCAN, whole hole": 0.13, "r²SCAN, half a hole": 0.03, "LAK, whole hole": 0.13}}, "run_times": ["r²SCAN ground state, with core levels and field gradients, in VASP, 2 runs (161 to 162 atoms): 594 to 1,687 s each on 16 vCPUs (AMD EPYC, Intel Xeon).", "r²SCAN single point with a core hole, and its absorption at that density, in VASP, 2 runs (161 to 162 atoms): 1,819 to 2,376 s each on 16 vCPUs (AMD EPYC, Intel Xeon).", "r²SCAN single point with half a core hole, and its absorption at that density, in VASP, 2 runs (161 to 162 atoms): 1,958 to 3,042 s each on 16 vCPUs (AMD EPYC, Intel Xeon).", "LAK single point with a core hole, and its absorption at that density, in VASP, 2 runs (161 to 162 atoms): 1,344 to 2,714 s each on 16 vCPUs (AMD EPYC).", "LAK ground state, with core levels and field gradients, in VASP, 2 runs (161 to 162 atoms): 448 to 528 s each on 16 vCPUs (AMD EPYC, Intel Xeon)."]}